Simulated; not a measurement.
{"formula": "KNaAgCl3", "space_group": "P2_1/m", "property": "electric field gradients and quadrupole couplings", "method": {"name": "r²SCAN+rVV10", "program": "dft", "known_error": "In our tests on 74 crystals, 83 quadrupole couplings of various elements lay typically 10% from the measured ones, and within 25% four times in five, though small ones can be far off."}, "notes": ["The gradients are for atoms at rest. Vzz is the tensor's principal value of largest size. A coupling is the size of eQVzz/h, for the isotope's tabulated quadrupole moment Q (Stone, IAEA, INDC(NDS)-0833, 2021). A site's number counts its element's sites in the structure's order.", "The remaining notes are on the crystal's structure and ground state.", "r²SCAN+rVV10 puts Cu's and Ag's filled d levels too high, so such a compound's gap is typically 1 to 2 eV too narrow, and can close."], "caution": "Some of these results are doubtful; see the notes after them.", "structure": {"cell": {"a": 8.138, "b": 4.122, "c": 9.393, "beta": 107.42}, "sites": [["K", "2e", 0.2198, 0.25, 0.2322], ["Na", "2e", 0.6667, 0.25, 0.1301], ["Ag", "2e", 0.1102, 0.25, 0.5966], ["Cl", "2e", 0.0915, 0.25, 0.8618], ["Cl", "2e", 0.5352, 0.25, 0.8312], ["Cl", "2e", 0.7513, 0.25, 0.4869]], "relaxed_in": "r²SCAN+rVV10", "starting_structure": "a calculated one from the Alexandria database"}, "values": {"sites": {"K": {"Vzz_1e21_V_per_m2": 1.16, "asymmetry": 0.13, "isotope": "39K", "quadrupole_coupling_size_MHz": 1.69, "highest_NQR_line_MHz": 0.845}, "Na": {"Vzz_1e21_V_per_m2": 0.42, "asymmetry": 0.78, "isotope": "23Na", "quadrupole_coupling_size_MHz": 1.05, "highest_NQR_line_MHz": 0.574}, "Ag": {"Vzz_1e21_V_per_m2": 5.07, "asymmetry": 1.0}, "Cl1": {"Vzz_1e21_V_per_m2": 6.57, "asymmetry": 0.24, "Vzz_axis": "along c (towards a neighbouring Ag)", "isotope": "35Cl", "quadrupole_coupling_size_MHz": 13.0, "highest_NQR_line_MHz": 6.55}, "Cl2": {"Vzz_1e21_V_per_m2": -0.83, "asymmetry": 0.05, "Vzz_axis": "at 14° to its shortest bond (to Na)", "isotope": "35Cl", "quadrupole_coupling_size_MHz": 1.63, "highest_NQR_line_MHz": 0.816}, "Cl3": {"Vzz_1e21_V_per_m2": -6.9, "asymmetry": 0.17, "Vzz_axis": "at 80° to its shortest bond (to Ag)", "isotope": "35Cl", "quadrupole_coupling_size_MHz": 13.6, "highest_NQR_line_MHz": 6.85}}}, "ground_state": {"method": "r²SCAN+rVV10", "program": "dft", "energy_above_hull_meV_per_atom": 47, "magnetic_order": "none"}, "notes_on_the_results": {"notes": ["By Löwdin's projections, Cl1's p orbital along the axis of Vzz holds 1.85 electrons, and the two across it 1.94 each on average; Cl2's p orbital along the axis of Vzz holds 1.94 electrons, and the two across it 1.93 each on average; Cl3's p orbital along the axis of Vzz holds 1.93 electrons, and the two across it 1.84 each on average. These counts move charge from anions to cations, so they compare only between sites with like neighbours, and to about 0.03 electron. In our tests an imbalance of under 0.2 electron followed the gradient poorly.", "Where the asymmetry is near 1, Vzz's sign and axis say little."]}, "run_times": {"this_property": ["r²SCAN+rVV10 single point with electric field gradients (12 atoms, 144 k-points): 10 s on 16 vCPUs (Intel Xeon).", "r²SCAN+rVV10 single point (12 atoms, 144 k-points): 18 s on 16 vCPUs (Intel Xeon).", "Together these used 7.5 vCPU-minutes."]}}